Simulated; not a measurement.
{"series": "Hf(N(CH3)2)*, on the clean faces of conductors", "what_changes": "the face", "about": "These values are gathered from the members' own records, and the series may have further members that aren't given here. A pair of members is compared in the methods that have both. The methods disagree on it if two put it in opposite orders, each by more than any stated margin, and it's otherwise too close to tell if one is within that margin. Signs are counted likewise. A percentage is null where the mean size is within the margin. Agreement between methods doesn't show that they're right.", "quantities": [{"quantity": "the energy of Hf(solid) + 2 CH4(g) + NH3(g) → Hf(N(CH3)2)* + 2.5 H2(g), in eV", "methods_and_checks": ["Plane-wave PAW DFT. rev-vdW-DF2 made the structures and vibrations, from starts that learned potentials proposed, and r²SCAN+rVV10, optB88-vdW and RPBE are single points on those structures. optB88-vdW is close kin to rev-vdW-DF2, so their agreement shows little, and RPBE has no dispersion, so it binds large fragments too weakly. A star marks what is adsorbed. Each fragment is alone in its cell on a clean face, where a film that grows is crowded and rough. Energies are electronic, with no zero-point energy unless they say so. Against 9 binding energies of H, O and small molecules on Ru, Rh and Ir, derived from measurements, the mean absolute error was 0.33 eV (29% of the mean size) in rev-vdW-DF2, 0.49 (43%) in r²SCAN+rVV10, 0.33 (29%) in optB88-vdW and 0.29 (25%) in RPBE. In rev-vdW-DF2, all of them were too strong. RPBE's error is mostly that of NH₃ and two alkanes, which it binds too weakly or not at all. In rev-vdW-DF2, 7 differences between them of over 0.2 eV (0.61 on average) were 25% off, and 100% had the right sign. So rev-vdW-DF2 missed our pass mark (0.2 eV and 25%, with differences under 50% off and 85% right in sign). Trends between faces are barely tested. No measured case had a halogen, a precursor or a large ligand, or was on Mo or a compound. In all 26 whole reactions that were checked against tabulated enthalpies (of metal halides, carbonyls and RuO₄), all four methods put the way from the gaseous precursor to the film too far uphill, by a mean 1.6 to 1.9 eV a molecule (47% to 57% of the mean size). Their spread doesn't show this error, and how it's shared among the steps is unknown."], "members": [{"member": "HfN(100)", "rev-vdW-DF2": 1.98, "r²SCAN+rVV10": 2.0, "optB88-vdW": 1.75, "RPBE": 3.3}, {"member": "HfSi(210)", "rev-vdW-DF2": 1.38, "r²SCAN+rVV10": 1.63, "optB88-vdW": 1.35, "RPBE": 2.58}], "agreement": {"margin": 0.05, "all methods but RPBE": {"on_each_member's_sign": {"agree": 2, "disagree": 0}, "on_each_pair's_order": {"agree": 1, "disagree": 0}}, "all methods": {"on_each_member's_sign": {"agree": 2, "disagree": 0}, "on_each_pair's_order": {"agree": 1, "disagree": 0}}, "r²SCAN+rVV10 against rev-vdW-DF2": {"on_each_member's_sign": {"agree": 2, "disagree": 0}, "on_each_pair's_order": {"agree": 1, "disagree": 0}, "mean_difference": 0.135, "mean_absolute_difference_as_percent_of_the_mean_size": 8.0, "mean_absolute_difference_in_changes_between_members_as_percent_of_their_mean_size": 38.3}, "optB88-vdW against rev-vdW-DF2": {"on_each_member's_sign": {"agree": 2, "disagree": 0}, "on_each_pair's_order": {"agree": 1, "disagree": 0}, "mean_difference": -0.13, "mean_absolute_difference_as_percent_of_the_mean_size": 7.7, "mean_absolute_difference_in_changes_between_members_as_percent_of_their_mean_size": 33.3}, "RPBE against rev-vdW-DF2": {"on_each_member's_sign": {"agree": 2, "disagree": 0}, "on_each_pair's_order": {"agree": 1, "disagree": 0}, "mean_difference": 1.26, "mean_absolute_difference_as_percent_of_the_mean_size": 75.0, "mean_absolute_difference_in_changes_between_members_as_percent_of_their_mean_size": 20.0}}}]}